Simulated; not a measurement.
{"formula": "Y2SiO5", "space_group": "P2_1/c", "property": "refractive index and optical absorption", "method": {"name": "r²SCAN by independent particles, moved to HSE06's gap, without excitons, local fields, phonons or spin–orbit coupling", "program": "dft", "known_error": "In our tests on 54 crystals with direct gaps over 1.2 eV, it missed the refractive index measured below the gap by 3% on average, while Abbe numbers were about a quarter too high, and absorption near the edge was often only half the measured."}, "notes": ["The onsets share the error of HSE06's gap. In our tests on 19 crystals other than halides to which it gave over 6 eV, HSE06 missed the measured gap, mostly an edge of absorption, by 0.65 eV on average, and was usually too narrow.", "Coordinates of k are in the reciprocal axes of the conventional cell.", "The remaining notes are on the crystal's structure and ground state.", "The gap in r²SCAN is typically 20 to 30% too narrow, by our tests."], "caution": "The crystal's structure or ground state is in some doubt; see the notes after the results.", "values": {"refractive_index_at_long_wavelengths": 1.82, "electronic_permittivity": 3.31, "refractive_index_at_589_nm": 1.84, "refractive_index_at_589_nm_by_polarisation": {"at 28° from a": 1.83, "along b": 1.84, "at 44° from c": 1.85}, "birefringence_at_long_wavelengths": 0.022, "birefringence_at_589_nm": 0.024, "abbe_number": 57, "onset_of_direct_absorption_at_1_per_μm_eV": 6.78, "onset_above_band_gap_eV": 0.26, "onset_of_direct_absorption_at_10_per_μm_eV": 7.22, "direct_absorption_at_589_nm_per_μm": 0, "efficiency_of_an_ideal_solar_cell_0.5_μm_thick_by_direct_absorption_percent": 0.0}, "measured": ["Measured on Y2SiO5 (C2/c): electronic permittivity 3.16 (greatest principal value, infrared generalized ellipsometry).", "Measured on Y2SiO5 (C2/c): electronic permittivity 3.11 (least principal value, infrared generalized ellipsometry).", "Measured on Y2SiO5 (monoclinic C, C2/c): refractive index 1.8 (single crystal).", "Measured on Y2SiO5 (C2/c): refractive index 1.785 (single crystal, at 633 nm, printed as n_xy).", "Measured on Y2SiO5 (C2/c): refractive index 1.8 (at 420 nm, at emission peak wavelength).", "Measured on Y2SiO5 (phase not stated): refractive index 1.8 (single crystal, at 420 nm)."], "structure": {"cell": {"a": 9.051, "b": 6.872, "c": 6.689, "beta": 106.13}, "sites": [["Y", "4e", 0.0268, 0.1253, 0.2325], ["Y", "4e", 0.3763, 0.1394, 0.0621], ["Si", "4e", 0.2995, 0.5884, 0.0277], ["O", "4e", 0.1153, 0.6352, 0.9922], ["O", "4e", 0.1139, 0.119, 0.94], ["O", "4e", 0.292, 0.0713, 0.3404], ["O", "4e", 0.3747, 0.0487, 0.728], ["O", "4e", 0.3961, 0.7188, 0.5216]], "relaxed_in": "r²SCAN", "starting_structure": "a calculated one from the Open Quantum Materials Database"}, "ground_state": {"method": "r²SCAN", "program": "dft", "energy_above_hull_meV_per_atom": 12, "magnetic_order": "none"}, "notes_on_the_results": {"notes": ["Every transition is moved up by 1.13 eV, which makes the least direct gap 6.70 eV, as in HSE06. The band gap in HSE06 is 6.52 eV, and without phonons nothing is absorbed between the two.", "The transition across r²SCAN's least direct gap, at a point near k = (0, 0.3, 0), is weak: its Kane energy 2|p|²/m is 0.06 eV, as a mean over polarisations. The first transition at that point whose mean Kane energy is 1 eV or more lies 1.36 eV higher.", "Some polarisation reaches 1 per μm at 6.73 eV, and at 7.05 eV all of them do, a spread of 0.32 eV. The first polarisation lies nearly perpendicular to the ab plane and the last at 5° from a, 89° apart.", "Up to 14 eV, the mean ε₂, smoothed, has a peak of 5.4 at 9.9 eV.", "The remaining notes are on the crystal's structure and ground state.", "The crystal lies 12 meV per atom above another structure of this formula, a measured one (COD 1542007) in space group C2/c."]}, "run_times": {"this_property": ["HSE06 single point with band energies (32 atoms, 18 k-points, bands at 8 k-points): 30 s on 16 vCPUs (AMD EPYC).", "r²SCAN single point with independent-particle optics, 2 runs (32 atoms, 48 k-points): 17 s (1 k-point for the optics, 103 empty bands) and 3.8 min (135 empty bands) on 16 vCPUs (AMD EPYC).", "Together these used 73 vCPU-minutes."]}}